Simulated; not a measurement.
{"formula": "Ca3SeS2", "space_group": "P-3m1", "property": "phonon spectrum", "method": {"name": "harmonic phonons by finite displacements in r²SCAN", "program": "The DFT code for the forces and phonopy 4.13 for the interpolation, with our own scripts for the force constants and sums", "known_error": "In our tests of r²SCAN on insulators without moments, the highest optical frequency at Γ, without any longitudinal shift, was typically 1.3% from the measured one (91 crystals) and the entropy at 298 K 1.2% (62), with nine in ten within about 6 and 4%, but one soft polar mode was 30% too low."}, "notes": ["The force constants are from frozen waves at 8 distinct wavevectors, on a superlattice that is at least 16 Å across.", "The LO–TO splitting is from Born charges and ε∞ found by perturbation theory with r²SCAN.", "The optical frequencies at Γ are without the shift of the longitudinal modes.", "The sums over the modes are given whether or not the crystal survives to each temperature, and leave out anharmonicity and thermal expansion.", "An instability between the calculated wavevectors could be missed, as could a weak one to a uniform strain.", "The Debye temperature is that of a Debye spectrum with the same mean frequency, and can lie far from the usual one, which rests on the sound waves.", "The dispersion's lines are in the reciprocal axes of the conventional cell, and run from Γ up to the wave that doubles the primitive cell. A point with * is interpolated, which is least sure for the lowest branches, and can make a real mode imaginary. At ζ = 0 the longitudinal modes have their shift for that direction.", "The remaining notes are on the crystal's structure and ground state.", "The gap in r²SCAN is typically 20 to 30% too narrow, by our tests."], "structure": {"cell": {"a": 4.083, "c": 10.008}, "sites": [["Ca", "1a", 0, 0, 0], ["Ca", "2d", "1/3", "2/3", 0.3255], ["Se", "1b", 0, 0, 0.5], ["S", "2d", "1/3", "2/3", 0.8372]], "relaxed_in": "r²SCAN", "starting_structure": "a calculated one from the Open Quantum Materials Database"}, "values": {"has_imaginary_modes": false, "highest_frequency_cm-1": 333, "optical_frequencies_at_gamma_cm-1": [111, 111, 129, 129, 159, 176, 176, 197, 209, 209, 216, 218, 218, 287, 311], "highest_longitudinal_frequency_at_gamma_cm-1": 333, "frequencies_at_zone_boundary_cm-1": {"A": [58, 58, 70, 70, 86, 105, 160, 160, 161, 161, 210, 210, 218, 218, 223, 271, 310, 333], "M": [99, 104, 135, 137, 149, 157, 166, 177, 178, 198, 202, 206, 224, 227, 235, 240, 257, 268], "L": [100, 116, 132, 135, 150, 160, 160, 168, 191, 191, 197, 210, 222, 222, 233, 247, 258, 271]}, "dispersion_cm-1": {"(ζ, 0, 0)": {"ζ = 0": [0, 0, 0, 111, 112, 129, 129, 159, 176, 179, 197, 209, 209, 216, 218, 287, 311, 324], "ζ = 1/8*": [42, 45, 69, 110, 114, 129, 136, 169, 174, 182, 199, 210, 215, 217, 219, 275, 294, 321], "ζ = 1/4": [77, 86, 112, 112, 125, 140, 152, 170, 184, 189, 206, 211, 216, 220, 227, 250, 262, 310], "ζ = 3/8*": [95, 106, 123, 128, 136, 159, 170, 170, 181, 196, 208, 213, 215, 222, 234, 236, 247, 290], "ζ = 1/2": [99, 104, 135, 137, 149, 157, 166, 177, 178, 198, 202, 206, 224, 227, 235, 240, 257, 268]}, "(ζ, ζ, 0)": {"ζ = 0": [0, 0, 0, 111, 112, 129, 129, 159, 176, 179, 197, 209, 209, 216, 218, 287, 311, 324], "ζ = 1/6*": [84, 101, 110, 123, 135, 148, 153, 171, 185, 188, 205, 214, 219, 225, 226, 247, 251, 302], "ζ = 1/4": [110, 121, 121, 150, 156, 156, 167, 182, 187, 195, 202, 216, 222, 228, 228, 235, 245, 268], "ζ = 1/3*": [119, 128, 128, 157, 157, 162, 182, 184, 184, 208, 208, 211, 222, 222, 231, 240, 240, 244], "ζ = 1/2": [99, 104, 135, 137, 149, 157, 166, 177, 178, 198, 202, 206, 224, 227, 235, 240, 257, 268]}, "(0, 0, ζ)": {"ζ = 0": [0, 0, 0, 111, 111, 129, 129, 162, 176, 176, 197, 209, 209, 218, 218, 277, 311, 333], "ζ = 1/8*": [16, 16, 24, 105, 105, 134, 134, 154, 175, 175, 203, 209, 209, 218, 218, 276, 311, 333], "ζ = 1/4*": [32, 32, 48, 93, 93, 138, 143, 143, 172, 172, 210, 210, 212, 218, 218, 274, 311, 333], "ζ = 3/8*": [48, 48, 71, 80, 80, 119, 152, 152, 167, 167, 210, 210, 218, 218, 220, 272, 311, 333], "ζ = 1/2": [58, 58, 70, 70, 86, 105, 160, 160, 161, 161, 210, 210, 218, 218, 223, 271, 310, 333]}}, "density_of_states": {"bin_width_cm-1": 20, "percent_of_modes": [0, 0, 1, 2, 4, 8, 8, 10, 11, 11, 15, 15, 6, 3, 2, 2, 0]}, "mean_frequency_cm-1": 184, "mean_frequency_by_element_cm-1": {"Ca": 182, "Se": 135, "S": 210}, "debye_temperature_of_the_mean_frequency_K": 353, "widest_gap_cm-1": 0, "zero_point_energy_meV_per_atom": 34.2, "vibrational_free_energy_meV_per_atom": {"50 K": 34, "100 K": 31, "200 K": 16, "298 K": -11, "600 K": -134, "1000 K": -357}, "vibrational_entropy_J_per_K_mol_atoms": {"50 K": 1.8, "100 K": 8.5, "200 K": 21.2, "298 K": 30.2, "600 K": 47.0, "1000 K": 59.6}, "isochoric_heat_capacity_J_per_K_mol_atoms": {"50 K": 5.0, "100 K": 14.5, "200 K": 21.4, "298 K": 23.3, "600 K": 24.5, "1000 K": 24.8}, "isochoric_specific_heat_at_298_K_J_per_g_K": 0.53, "mean_on_site_force_constant_N_per_m": {"Ca": 85, "Se": 94, "S": 88}, "rms_displacement_along_one_axis_at_298_K_Å": {"Ca": 0.091, "Se": 0.086, "S": 0.088}, "rms_displacement_along_one_axis_at_0_K_Å": {"Ca": 0.051, "Se": 0.042, "S": 0.052}, "rms_displacement_by_axis_at_298_K_Å": {"Ca": {"c": 0.091, "perpendicular to c": 0.091}, "Se": {"c": 0.086, "perpendicular to c": 0.087}, "S": {"c": 0.088, "perpendicular to c": 0.088}}}, "ground_state": {"method": "r²SCAN", "program": "dft", "energy_above_hull_meV_per_atom": 7, "magnetic_order": "none"}, "notes_on_the_results": {"notes": ["The zone's boundary is listed only where a wave doubles the cell. The softest mode there has 55% of its kinetic energy on Se and 37% on Ca, and moves the atoms mostly perpendicular to c. Se moves furthest.", "The spectrum has no gap wider than 6 cm⁻¹."]}, "run_times": {"this_property": ["r²SCAN single point, 9 runs (6 atoms, 192 k-points): 8 to 22 s each on 4 vCPUs (AMD EPYC), summing to 2.8 min.", "r²SCAN single point, 41 runs: from 8 s (12 atoms, 96 k-points) to 27 s (24 atoms, 48 k-points) on 16 vCPUs (AMD EPYC), summing to 11 min.", "r²SCAN DFPT permittivity and Born charges with their ground state (6 atoms, 72 k-points, further k-points of its own for the field's response): 34 s on 4 vCPUs (AMD EPYC).", "phonopy, phonon spectrum and thermal properties from given force constants (6 atoms): 1 s on 4 vCPUs (Intel Xeon).", "phonopy, phonon density of states from given force constants (6 atoms): 1 s on 4 vCPUs (Intel Xeon).", "phonopy, phonon dispersion from given force constants (6 atoms): 1 s on 4 vCPUs (Intel Xeon).", "Together these used 3.3 vCPU-hours."]}}